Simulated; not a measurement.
{"formula": "Ni3S2", "space_group": "R32", "property": "sound speeds, the Debye temperature, and rough estimates of the thermal conductivity", "method": {"name": "Christoffel's equation for sound, starting from the crystal as relaxed in AM05", "program": "VASP 6.6.1", "run_in": "AM05", "by_quantity": ["Debye temperature, longitudinal speed of sound, transverse speed of sound: AM05, from the elastic constants"], "in_general": "The elastic constants, from strained cells in the ground state's own method, give the speeds and the Debye temperature. Cahill's model gives the conductivity of a glass, and Slack's formula a rough one for the crystal, with no scattering calculated and the anharmonicity guessed from Poisson's ratio. In our test on 51 measured crystals, with r²SCAN's elastic constants, Slack's was typically off by a factor of 2.6, either way. The ground state's own program gives the stresses. Our own scripts fit the elastic constants to them, and apply the published formulas."}, "structure": {"cell": {"a": 5.634, "c": 6.99}, "sites": [["Ni", "9d", 0.7447, 0, 0], ["S", "6c", 0, 0, 0.2467]], "relaxed_in": "AM05", "starting_structure": "a measured one from the Crystallography Open Database"}, "values": {"longitudinal_sound_speed_of_a_polycrystal_in_km/s": 6.1, "shear_sound_speed_of_a_polycrystal_in_km/s": 3.2, "Debye_mean_of_the_sound_speeds_in_km/s": 3.56, "highest_sound_speed_in_any_direction_in_km/s": 6.3, "lowest_sound_speed_in_any_direction_in_km/s": 2.87, "acoustic_impedance_of_a_polycrystal_in_MRayl": 38.0, "Debye_temperature_from_the_elastic_constants_in_K": 453, "least_lattice_thermal_conductivity_at_300_K_by_Cahill's_model_in_W/(m_K)": 1.08, "lattice_thermal_conductivity_at_300_K_by_Slack's_formula_in_W/(m_K)": null}, "notes_on_the_results": {"notes": ["Sound, from the elastic constants by VASP's AM05: in a polycrystal 6.10 km/s lengthwise and 3.20 in shear, from a bulk modulus of 147 GPa, a shear modulus of 63.6 GPa and a density of 6.23 g/cm³. Its acoustic impedance is 38.0 MRayl.", "The three waves' speeds in km/s are 6.27, 3.28 and 2.87 along a; 6.26, 3.15 and 3.15 along c. Over all directions they range from 2.87 to 6.30.", "Debye temperature: 453 K, from a mean speed of 3.56 km/s, which is over the single crystal's directions and weights the slowest waves most.", "Cahill's model gives 1.08 W/(m K) at 300 K for the conductivity that its lattice would have as a glass, which is roughly the least that it could have.", "In AM05 it is a metal, whose electrons carry and scatter heat, so Slack's estimate is left out."]}, "run_times": {"this_calculation": ["The learned potential PET-OMat, finite-difference Hessian to precondition DFT's relaxation, 4 runs (5 atoms): 8 s each on 4 vCPUs (AMD EPYC), summing to 32 s.", "VASP, AM05 relaxation in a fixed cell for the elastic constants, 4 runs (5 atoms, 17×17×17 k-mesh, 3 steps): 17 to 27 min each on 16 vCPUs, summing to 88 min.", "Together these used 23 vCPU-hours."]}}